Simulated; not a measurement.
{"formula": "CsMnBr3", "space_group": "P6_3/mmc", "property": "the elastic constants, and the bulk, shear and Young's moduli", "method": {"name": "small strains, starting from the crystal as relaxed in revPBE+D3", "program": "our DFT code", "run_in": "revPBE+D3", "as_run": ["Our DFT code strained the relaxed crystal, in revPBE+D3."], "in_general": "The cell is strained slightly along each independent direction, its atoms are relaxed, and the elastic constants are read from the stresses, in the ground state's own method and magnetic order. The moduli are Hill's means for a dense polycrystal at 0 K. They say how a perfect crystal gives at first, and nothing of when it yields or breaks. Our DFT code, VASP or ABINIT gives the forces and stresses, and our own scripts fit the constants to them. Outside our DFT code they also relax the atoms, and they correct VASP's stress for its cutoff."}, "notes": ["Our DFT code strained the relaxed crystal, in revPBE+D3."], "caution": "Some of these results are doubtful; see the notes after them.", "structure": {"cell": {"a": 7.696, "c": 6.423}, "sites": [["Cs", "2c", "1/3", "2/3", 0.25], ["Mn", "2a", 0, 0, 0], ["Br", "6h", 0.8387, 0.6774, 0.25]], "relaxed_in": "revPBE+D3", "starting_structure": "a measured one from the Crystallography Open Database"}, "values": {"bulk_modulus_in_GPa": 14, "shear_modulus_in_GPa": 7, "Young's_modulus_in_GPa": 18}, "notes_on_the_results": {"notes": ["Elastic constants in GPa (atoms relaxed under strains of about 1%, x along a and y in the plane of a and b, averaged over magnetic domains): C₁₁ = 24.7, C₁₂ = 8.3, C₁₃ = 4.9, C₃₃ = 37.8, C₄₄ = 4.2.", "A polycrystal, by Hill's mean: bulk modulus 13.6 GPa, shear modulus 7.1 GPa, Young's modulus 18.2 GPa, Poisson's ratio 0.28."], "on_the_method": {"caveats": ["D3's coefficients change steeply with this crystal's size, which may have given it a false cell, energy, modulus or magnetic order."]}}, "run_times": {"this_calculation": ["Our DFT code, revPBE+D3 relaxation in a fixed cell for the elastic constants, 7 runs (20 atoms, 36 k-points, spin-polarised): from 19 s (2 steps) to 79 s (4 steps) on 16 vCPUs, summing to 4.1 min."]}}